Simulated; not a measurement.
{"subject": "a clean grain boundary", "material": "Rh (fcc)", "boundary": "Σ83 (735)[11-2] symmetric tilt boundary", "method": "Plane-wave PAW DFT in our DFT code, at 0 K, without vibrations or spin–orbit coupling. The cell is a periodic bicrystal of 58 atoms, with two equivalent boundaries about 12 Å apart. r²SCAN relaxed its atoms (to 0.01 eV/Å, from a shaken start in place of the program's test for saddles) and its third vector, with the other two held at r²SCAN's bulk lattice. The boundary's energy is the bicrystal's excess over the perfect crystal, on the same k-points in the plane. The work of separation is the energy to part one boundary into two faces in the same repeat, so it has no plastic work and no larger reconstruction. The faces are as the cut leaves them, and may keep part of the boundary. r²SCAN relaxed the faces on a coarser mesh, and their energy is on the bicrystal's. The values in PBEsol and RPBE are single points on r²SCAN's structures, scaled evenly to each method's own bulk volume. The bicrystal's mesh has 100 k-points, a Gaussian smearing of 0.15 eV is extrapolated to none, and the smooth cutoff's middle is 450 eV in r²SCAN, 450 eV in PBEsol and 450 eV in RPBE. The search for lower electronic states was on for these energies.", "search": "Potentials only proposed the structures. 817 trials, many with annealing, varied the grains' slide and the boundary's number of atoms, in repeats of up to 2 coincidence cells. Most ran on the learned potential NEP89, and the learned potential PET-MAD ranked the best. The first two searches, which were independent, ended on the same energy. r²SCAN relaxed 5 candidates, and this is the lowest that ended soundly, or the simplest within 0.003 J/m² plus 0.7% of it. The cut is the weakest that the potential found among 45 flat and wavy ones.", "lab_check": "This sort missed its lab check, of clean boundaries in metals. The median of three of our higher-energy boundaries stood for a polycrystal. The energies were measured hot, and ours are at 0 K. Works of separation are unchecked.", "our_tests": "These are of samples from all our crystals. Of 62 boundaries searched again, about three times as long and from other seeds, 4 fell by 3 to 5% in energy and no other by over 1%. In 30, grains 1.7 times as thick changed the energy by 1.3% on average (at most 6.5%), and the excess volume by 0.03 Å (10% of its mean). Relaxing 13 again, with no symmetry and the program's own tolerances and test for saddles, left 12 within 0.5%, while one grain of the other transformed. On six, VASP's r²SCAN was within 3% of our DFT code's in the work of separation, and in the energy within 4%, or 0.003 J/m² for a twin of 0.02.", "geometry": {"relation": "The upper grain is the lower one turned by 180° about the boundary's normal.", "disorientation_deg": 42.7, "lower_grain's_directions": {"x": "[11-2]", "y": "[-11 19 4]"}, "r²SCAN_lattice_constants_A": [3.801, 3.801, 3.801], "in_series": ["symmetric tilt about [11-2], at 143.8° (the tilt angle, which is 0° on (1-10))"]}, "boundary_energy_J_m2": {"r²SCAN": 1.398, "PBEsol": 1.573, "RPBE": 1.271}, "work_of_separation_J_m2": {"r²SCAN": 3.85, "PBEsol": 4.14, "RPBE": 3.0}, "agreement": "The methods agree on the sign of the boundary's energy, and span 22% of r²SCAN's value. The methods agree on the sign of the work of separation, and span 30% of r²SCAN's value.", "r²SCAN_form": {"about": "A bond joins atoms within 3.24 Å. An atom is disturbed if its nearest shells, of twelve or more atoms, lie, as a root mean square, over a tenth of the shortest bond from their places in either grain. A hole's radius is the distance from its middle to the nearest nucleus. Counts are for one boundary.", "excess_volume_A3_per_A2": 0.28, "repeat_in_coincidence_cells": 1, "repeat's_area_A2": 32.9, "the_boundary's_plane_is": "no mirror or glide plane", "disturbed_atoms_per_nm2": 36.5, "net_bonds_missing_per_nm2": 24.3, "bonds_cut_in_separation_per_nm2": 33.4, "shortest_distances_A": {"bicrystal": {"Rh–Rh": 2.47}, "bulk": {"Rh–Rh": 2.69}}, "roomiest_hole's_radius_A": {"bicrystal": 2.19, "bulk": 1.9}}, "r²SCAN_sites": {"about": "The 12 most disturbed of the boundary's unlike sites, and then the bulk's.", "columns": ["element", "height_over_the_boundary_A", "in_each_repeat", "bonds", "shortest_bond_A", "mean_bond_A", "voronoi_volume_A3", "bader_charge_e"], "rows": [["Rh", -0.63, 1, 9, 2.49, 2.56, 13.5, -0.02], ["Rh", 0.39, 1, 9, 2.47, 2.6, 14.3, -0.01], ["Rh", -0.69, 1, 11, 2.64, 2.73, 15.4, 0.0], ["Rh", 0.67, 1, 11, 2.49, 2.74, 15.1, 0.03], ["Rh", 1.59, 1, 11, 2.52, 2.7, 14.5, 0.0], ["Rh", 1.2, 1, 11, 2.5, 2.68, 14.2, -0.02], ["Rh", -1.6, 1, 11, 2.58, 2.7, 14.6, -0.02], ["Rh", 1.9, 1, 11, 2.61, 2.7, 14.8, 0.0], ["Rh", -1.29, 1, 10, 2.47, 2.65, 14.6, -0.01], ["Rh", -2.05, 1, 12, 2.58, 2.73, 14.4, -0.01], ["Rh", -2.5, 1, 11, 2.56, 2.68, 14.5, 0.01], ["Rh", 2.38, 1, 11, 2.58, 2.67, 14.2, 0.0], ["Rh", "bulk", null, 12, 2.69, 2.69, 13.7, 0.0]]}, "r²SCAN_other_forms": [{"repeat_in_coincidence_cells": 2, "boundary_energy_J_m2": 1.474, "excess_volume_A3_per_A2": 0.28}, {"repeat_in_coincidence_cells": 2, "boundary_energy_J_m2": 1.491, "excess_volume_A3_per_A2": 0.29}], "r²SCAN_structure": {"about": "The relaxed bicrystal, in Cartesian Å. One boundary lies at z = 12.38, and the other at about 0.", "cell": [[4.655, 0.0, 0.0], [-0.776, 7.068, 0.0], [0.0, 0.0, 24.757]], "atoms": ["Rh 3.53 1.65 0.39", "Rh 1.24 0.63 0.67", "Rh 2.63 6.22 1.20", "Rh 0.43 4.84 1.59", "Rh 2.72 3.64 1.90", "Rh 0.37 2.39 2.38", "Rh 2.70 1.09 2.82", "Rh -0.39 6.88 3.20", "Rh 1.93 5.61 3.65", "Rh -0.40 4.32 4.05", "Rh 1.94 3.06 4.46", "Rh 4.25 1.77 4.89", "Rh 1.92 0.50 5.32", "Rh 3.47 6.29 5.72", "Rh 1.15 5.01 6.14", "Rh 3.48 3.74 6.56", "Rh 1.16 2.46 6.94", "Rh 3.49 1.19 7.38", "Rh 0.37 6.97 7.81", "Rh 2.70 5.71 8.23", "Rh 0.38 4.42 8.63", "Rh 2.69 3.15 9.07", "Rh 0.41 1.88 9.42", "Rh 2.69 0.58 9.88", "Rh -0.38 6.39 10.33", "Rh 1.97 5.13 10.78", "Rh 4.24 3.78 11.09", "Rh 1.93 2.57 11.69", "Rh 4.26 1.33 11.75", "Rh 0.35 5.42 12.77", "Rh 2.64 6.43 13.04", "Rh 1.25 0.84 13.58", "Rh 3.45 2.22 13.97", "Rh 1.16 3.42 14.27", "Rh 3.51 4.68 14.76", "Rh 1.18 5.98 15.20", "Rh 4.27 0.19 15.58", "Rh 1.95 1.46 16.03", "Rh 4.28 2.75 16.43", "Rh 1.94 4.00 16.83", "Rh -0.37 5.30 17.27", "Rh 1.96 6.57 17.70", "Rh 0.41 0.78 18.10", "Rh 2.73 2.06 18.52", "Rh 0.40 3.33 18.94", "Rh 2.71 4.60 19.32", "Rh 0.39 5.88 19.75", "Rh 3.51 0.10 20.19", "Rh 1.18 1.36 20.61", "Rh 3.50 2.65 21.01", "Rh 1.19 3.92 21.45", "Rh 3.47 5.19 21.80", "Rh 1.18 6.49 22.25", "Rh 4.26 0.68 22.71", "Rh 1.91 1.94 23.16", "Rh -0.36 3.29 23.47", "Rh 1.95 4.50 24.07", "Rh -0.38 5.74 24.13"]}, "notes_on_the_results": {"doubts": ["In r²SCAN the cleaved cell is spin-polarised."]}, "run_times": ["search for the boundary's low forms, on the learned potential NEP89 (in LAMMPS) and the learned potential PET-MAD, 2 runs: 496 to 503 s each on 16 vCPUs (AMD EPYC).", "r²SCAN relaxation of the bulk, in our DFT code (1 atoms): 15 s on 16 vCPUs (AMD EPYC).", "r²SCAN relaxation of one form of the boundary, with single points of it and of the perfect crystal, in our DFT code, 5 runs (58 to 114 atoms): 243 to 1,373 s each on 16 vCPUs (AMD EPYC, Intel Xeon).", "r²SCAN single points of the bicrystal and the perfect crystal, in our DFT code (58 atoms): 413 s on 16 vCPUs (AMD EPYC).", "search for the weakest cut, on the learned potential PET-MAD (58 atoms): 80 s on 16 vCPUs (AMD EPYC).", "r²SCAN relaxation and single point of the cleaved cell, in our DFT code (58 atoms): 1,153 s on 16 vCPUs (AMD EPYC).", "PBEsol relaxation of the bulk, in our DFT code (1 atoms): 12 s on 16 vCPUs (AMD EPYC).", "PBEsol single points of the bicrystal and the perfect crystal, in our DFT code (58 atoms): 212 s on 16 vCPUs (AMD EPYC).", "PBEsol single point of the cleaved cell, in our DFT code (58 atoms): 227 s on 16 vCPUs (AMD EPYC).", "RPBE relaxation of the bulk, in our DFT code (1 atoms): 13 s on 16 vCPUs (AMD EPYC).", "RPBE single points of the bicrystal and the perfect crystal, in our DFT code (58 atoms): 228 s on 16 vCPUs (AMD EPYC).", "RPBE single point of the cleaved cell, in our DFT code (58 atoms): 307 s on 16 vCPUs (AMD EPYC).", "r²SCAN single points of the bicrystal and the perfect crystal, in our DFT code, 2 runs (114 atoms): 877 to 898 s each on 32 vCPUs (AMD EPYC)."]}